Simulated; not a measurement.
{"formula": "Ag2CdSiTeSe3", "space_group": "Cm", "property": "point defect", "of": {"defect": "Tm on Cd's site"}, "method": {"name": "HSE06 supercell at one k-point, with the atoms held where r²SCAN+rVV10 left them after a search in PBEsol, and corrected for its size, with the 4f electrons of Tm held in the core, as many as Tm³⁺ has", "program": "VASP 6.6.1, with our DFT code for the band gap and the permittivities, and pydefect 0.10.1 for the correction", "known_error": "This sort of defect wasn't checked systematically, but donors' levels deeper than 0.1 eV were 0.3 eV from measured ones on average, and anion vacancies' 0.5 eV; any level at which the 4f shell of Tm gains or loses an electron is missing, and so is any charge that needs one."}, "notes": ["Charges from +1 to −1 were calculated, in a supercell of 48 atoms whose images lie 11.1 Å apart. There, at one mean-value k-point, away from Γ, VASP relaxed twelve defect structures with PBEsol, and then, with r²SCAN+rVV10, the best at each charge that the defect held. A relaxation stops, often at its first step in the second functional, once it is predicted to gain under 4 meV more in the first or 8 meV in the second, and that gain is counted. One that runs out of steps may have up to 50 meV left. The size correction (after Kumagai and Oba) uses a static permittivity of 9.7 to 11.2 by axis.", "Only the nearest neighbours are listed, so longer bonds may be left out.", "A shallow level's depth isn't the hybrid's own, since the model takes its mass and permittivity from the study in r²SCAN.", "The remaining notes are on the crystal's structure and ground state.", "r²SCAN+rVV10 puts Cu's and Ag's filled d levels too high, so such a compound's gap is typically 0.6 to 1.1 eV too narrow, and can close."], "values": {"host_band_gap_eV": 1.21, "stable_charges": [1, 0], "transition_levels": [{"charges": "+1/0", "above_valence_band_eV": 1.19, "below_conduction_band_eV": 0.02, "kind": "shallow donor"}]}, "structure": {"cell": {"a": 8.453, "b": 8.272, "c": 7.328, "beta": 124.04}, "sites": [["Ag", "4b", 0, 0.2284, 0], ["Cd", "2a", 0.4725, 0, 0.4823], ["Si", "2a", 0.965, 0, 0.4795], ["Te", "2a", 0.3234, 0, 0.7419], ["Se", "2a", 0.8543, 0, 0.7006], ["Se", "4b", 0.3675, 0.2787, 0.2518]], "relaxed_in": "r²SCAN+rVV10", "starting_structure": "a calculated one from the Open Quantum Materials Database"}, "ground_state": {"method": "r²SCAN+rVV10", "program": "our DFT code", "energy_above_hull_meV_per_atom": 62, "magnetic_order": "none"}, "notes_on_the_results": {"notes": ["VASP then ran HSE06 on two of the defect's structures and on the perfect cell, with the atoms held. Those are the states that were stable in r²SCAN or might become so, and the hybrid hasn't tested any other charge. The valence-band top is the perfect cell's highest level, moved by r²SCAN's step from its k-point to the true top, and the gap of 1.2 eV is HSE06's by our DFT code. These values leave out spin–orbit coupling, which hardly changes the ground state's gap.", "As the Fermi level rises through the gap, the defect's charge goes from +1 to 0. (+1/0) is shallow: no deeper state of its electron was found, and a hydrogen-like model with a calculated band mass of 0.13 free-electron masses binds it by roughly 0.016 eV. No negative state was found to be stable in the gap.", "Counting from the valence-band top, the study from r²SCAN+rVV10's energies, in the same gap, has (+1/0) shallow, about 0.016 eV from the conduction-band bottom by a hydrogen-like model.", "At a charge of +1, it has 3 Se at 2.73 Å and 1 Te at 3.03 Å, where Cd had 3 Se at 2.69 Å and 1 Te at 2.81 Å, and lies 0.8 Å off the site.", "The 4f electrons of Tm are held in the core, so any band edge, level or trapping that they would bring is left out. At a charge of −1 the extra electrons spread widely from each of the search's usual starting structures that settled in PBEsol, whose conduction band lies too low. So four distorted starting structures were relaxed again at a k-point where that band lies 0.34 eV higher. The lowest structure that kept those electrons localised was relaxed in r²SCAN+rVV10 at the usual k-point, and kept them there too."]}, "run_times": {"this_property": ["Our DFT code, r²SCAN single point, 2 runs (8 atoms): 11 s (45 k-points) and 22 s (180 k-points) on 4 vCPUs (AMD EPYC).", "Our DFT code, r²SCAN single point with band energies (8 atoms, 120 k-points, bands at 195 k-points): 22 s on 16 vCPUs (AMD EPYC).", "Our DFT code, r²SCAN single point with band energies, 2 runs (8 atoms, 120 k-points, bands at 15 k-points): 28 to 32 s each on 4 vCPUs (Intel Xeon).", "Our DFT code, HSE06 single point with band energies (8 atoms, 75 k-points, bands at 1 k-point): 80 s on 16 vCPUs (AMD EPYC).", "Our DFT code, r²SCAN single point with band energies (8 atoms, 100 k-points, bands at 4 k-points): 17 s on 4 vCPUs (AMD EPYC).", "Our DFT code, r²SCAN DFPT Γ-point phonons, permittivity and Born charges with their ground state (8 atoms, 180 k-points, further k-points of its own for the field's response): 2.6 min on 16 vCPUs (AMD EPYC).", "pydefect, finite-size charge corrections, 17 runs: 2 to 3 s each on 4 vCPUs, summing to 43 s.", "Its runs, timed or not, include those on the perfect crystal, and the semilocal search for the defect's structures."]}}